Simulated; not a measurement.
{"series": "H in the O vacancy + H on a nearby anion → the vacancy + H₂, in a cell of charge +2, at the vacancy that O207 leaves in a stack of Al₂O₃ on Al₀.₂₅Ga₀.₇₅N(0001), and in stacks of the same bonding, by the channel's share of Al", "what_changes": "the channel's share of Al", "about": "These values are gathered from the members' own records, and the series may have further members that aren't given here. A pair of members is compared in the methods that have both. The methods disagree on it if two put it in opposite orders, each by more than any stated margin, and it's otherwise too close to tell if one is within that margin. Signs are counted likewise. A percentage is null where the mean size is within the margin. Agreement between methods doesn't show that they're right.", "quantities": [{"quantity": "the barrier from the start, in eV", "methods_and_checks": [{"for": ["0%: a vacancy of O, with GaN"], "about": "Plane-wave PAW DFT, with waves that fade out about a cutoff of 510 eV and end at 561, the one k-point (¼, ¼, ¼) and 0.01 eV of Gaussian smearing. A learned potential proposed each route, and r²SCAN and HSE06 each relaxed its ends and its elastic band, unless a member's note says otherwise. The other hybrids are single points on HSE06's path, and the other functionals on r²SCAN's. Each member has its own lowest route, so the partner atoms can differ, as well as what the series changes. A route has a start and an end. Each is this route's own local minimum, with the reactants or the products side by side, and their lowest form can lie well under it. Against 10 measured activation energies of H₂'s reaction with dangling bonds and of the H's loss, with zero-point terms, HSE06 was 0.35 eV off on average (16% of their size). That missed our marks, but beat predicting no change between like cases. The others' mean misses were: HISS 0.36 eV (17%), r²SCAN 0.39 eV (18%). At the Si and Ge of a channel, its barriers counted from H₂ in the gas were on average 0.33 eV too low (21%), and its energies to free an H atom 0.48 eV too high (18%). Some of the measured barriers count from H₂ dissolved in the oxide, which could move that first error by 0.1 eV (6%) either way. Those are all in Si, SiGe, SiC or SiO₂, and no other material's, passivant's or step's energy was checked. On Al₂O₃ on GaN(0001): The disorder of so small a cell leaves a built-in field of about 0.9 V/nm in the film, in HSE06, which shifts its levels with depth. The Al₂O₃ has partly ordered, following the crystal, with its O in five planes, so it is no true glass, though its band edges are taken as the glass's."}, {"for": ["25%: a vacancy of O, with Al₀.₂₅Ga₀.₇₅N"], "about": "Plane-wave PAW DFT, with waves that fade out about a cutoff of 510 eV and end at 561, the one k-point (¼, ¼, ¼) and 0.01 eV of Gaussian smearing. A learned potential proposed each route, and r²SCAN and HSE06 each relaxed its ends and its elastic band, unless a member's note says otherwise. The other hybrids are single points on HSE06's path, and the other functionals on r²SCAN's. Each member has its own lowest route, so the partner atoms can differ, as well as what the series changes. A route has a start and an end. Each is this route's own local minimum, with the reactants or the products side by side, and their lowest form can lie well under it. Against 10 measured activation energies of H₂'s reaction with dangling bonds and of the H's loss, with zero-point terms, HSE06 was 0.35 eV off on average (16% of their size). That missed our marks, but beat predicting no change between like cases. The others' mean misses were: HISS 0.36 eV (17%), r²SCAN 0.39 eV (18%). At the Si and Ge of a channel, its barriers counted from H₂ in the gas were on average 0.33 eV too low (21%), and its energies to free an H atom 0.48 eV too high (18%). Some of the measured barriers count from H₂ dissolved in the oxide, which could move that first error by 0.1 eV (6%) either way. Those are all in Si, SiGe, SiC or SiO₂, and no other material's, passivant's or step's energy was checked. On Al₂O₃ on Al₀.₂₅Ga₀.₇₅N(0001): The disorder of so small a cell leaves a built-in field of about 0.6 V/nm in the film, in HSE06, which shifts its levels with depth. The Al₂O₃ has partly ordered, following the crystal, with its O in five planes, so it is no true glass, though its band edges are taken as the glass's."}], "members": [{"member": "0%: a vacancy of O, with GaN", "HSE06": 1.19, "HISS": 1.3, "r²SCAN": 1.01}, {"member": "25%: a vacancy of O, with Al₀.₂₅Ga₀.₇₅N", "note": "The two paths differ in whether Al231–O284 and Al283–O284 change, so some of the functionals' spread may come from that.", "HSE06": 1.22, "HISS": 1.35, "r²SCAN": 1.04}], "agreement": {"margin": 0.05, "all methods": {"on_each_member's_sign": {"agree": 2, "disagree": 0}, "on_each_pair's_order": {"agree": 0, "disagree": 0, "too_close_to_tell": 1}}, "HISS against HSE06": {"on_each_member's_sign": {"agree": 2, "disagree": 0}, "on_each_pair's_order": {"agree": 0, "disagree": 0, "too_close_to_tell": 1}, "mean_difference": 0.12, "mean_absolute_difference_as_percent_of_the_mean_size": 10.0, "mean_absolute_difference_in_changes_between_members_as_percent_of_their_mean_size": null}, "r²SCAN against HSE06": {"on_each_member's_sign": {"agree": 2, "disagree": 0}, "on_each_pair's_order": {"agree": 0, "disagree": 0, "too_close_to_tell": 1}, "mean_difference": -0.18, "mean_absolute_difference_as_percent_of_the_mean_size": 14.9, "mean_absolute_difference_in_changes_between_members_as_percent_of_their_mean_size": null}}}, {"quantity": "the reverse barrier, in eV", "methods_and_checks": [{"for": ["0%: a vacancy of O, with GaN"], "about": "Plane-wave PAW DFT, with waves that fade out about a cutoff of 510 eV and end at 561, the one k-point (¼, ¼, ¼) and 0.01 eV of Gaussian smearing. A learned potential proposed each route, and r²SCAN and HSE06 each relaxed its ends and its elastic band, unless a member's note says otherwise. The other hybrids are single points on HSE06's path, and the other functionals on r²SCAN's. Each member has its own lowest route, so the partner atoms can differ, as well as what the series changes. A route has a start and an end. Each is this route's own local minimum, with the reactants or the products side by side, and their lowest form can lie well under it. Against 10 measured activation energies of H₂'s reaction with dangling bonds and of the H's loss, with zero-point terms, HSE06 was 0.35 eV off on average (16% of their size). That missed our marks, but beat predicting no change between like cases. The others' mean misses were: HISS 0.36 eV (17%), r²SCAN 0.39 eV (18%). At the Si and Ge of a channel, its barriers counted from H₂ in the gas were on average 0.33 eV too low (21%), and its energies to free an H atom 0.48 eV too high (18%). Some of the measured barriers count from H₂ dissolved in the oxide, which could move that first error by 0.1 eV (6%) either way. Those are all in Si, SiGe, SiC or SiO₂, and no other material's, passivant's or step's energy was checked. On Al₂O₃ on GaN(0001): The disorder of so small a cell leaves a built-in field of about 0.9 V/nm in the film, in HSE06, which shifts its levels with depth. The Al₂O₃ has partly ordered, following the crystal, with its O in five planes, so it is no true glass, though its band edges are taken as the glass's."}, {"for": ["25%: a vacancy of O, with Al₀.₂₅Ga₀.₇₅N"], "about": "Plane-wave PAW DFT, with waves that fade out about a cutoff of 510 eV and end at 561, the one k-point (¼, ¼, ¼) and 0.01 eV of Gaussian smearing. A learned potential proposed each route, and r²SCAN and HSE06 each relaxed its ends and its elastic band, unless a member's note says otherwise. The other hybrids are single points on HSE06's path, and the other functionals on r²SCAN's. Each member has its own lowest route, so the partner atoms can differ, as well as what the series changes. A route has a start and an end. Each is this route's own local minimum, with the reactants or the products side by side, and their lowest form can lie well under it. Against 10 measured activation energies of H₂'s reaction with dangling bonds and of the H's loss, with zero-point terms, HSE06 was 0.35 eV off on average (16% of their size). That missed our marks, but beat predicting no change between like cases. The others' mean misses were: HISS 0.36 eV (17%), r²SCAN 0.39 eV (18%). At the Si and Ge of a channel, its barriers counted from H₂ in the gas were on average 0.33 eV too low (21%), and its energies to free an H atom 0.48 eV too high (18%). Some of the measured barriers count from H₂ dissolved in the oxide, which could move that first error by 0.1 eV (6%) either way. Those are all in Si, SiGe, SiC or SiO₂, and no other material's, passivant's or step's energy was checked. On Al₂O₃ on Al₀.₂₅Ga₀.₇₅N(0001): The disorder of so small a cell leaves a built-in field of about 0.6 V/nm in the film, in HSE06, which shifts its levels with depth. The Al₂O₃ has partly ordered, following the crystal, with its O in five planes, so it is no true glass, though its band edges are taken as the glass's."}], "members": [{"member": "0%: a vacancy of O, with GaN", "HSE06": 0.3, "HISS": 0.41, "r²SCAN": 0.23}, {"member": "25%: a vacancy of O, with Al₀.₂₅Ga₀.₇₅N", "note": "The two paths differ in whether Al231–O284 and Al283–O284 change, so some of the functionals' spread may come from that.", "HSE06": 0.32, "HISS": 0.43, "r²SCAN": 0.25}], "agreement": {"margin": 0.05, "all methods": {"on_each_member's_sign": {"agree": 2, "disagree": 0}, "on_each_pair's_order": {"agree": 0, "disagree": 0, "too_close_to_tell": 1}}, "HISS against HSE06": {"on_each_member's_sign": {"agree": 2, "disagree": 0}, "on_each_pair's_order": {"agree": 0, "disagree": 0, "too_close_to_tell": 1}, "mean_difference": 0.11, "mean_absolute_difference_as_percent_of_the_mean_size": 35.5, "mean_absolute_difference_in_changes_between_members_as_percent_of_their_mean_size": null}, "r²SCAN against HSE06": {"on_each_member's_sign": {"agree": 2, "disagree": 0}, "on_each_pair's_order": {"agree": 0, "disagree": 0, "too_close_to_tell": 1}, "mean_difference": -0.07, "mean_absolute_difference_as_percent_of_the_mean_size": 22.6, "mean_absolute_difference_in_changes_between_members_as_percent_of_their_mean_size": null}}}, {"quantity": "the reaction energy, in eV", "methods_and_checks": [{"for": ["0%: a vacancy of O, with GaN"], "about": "Plane-wave PAW DFT, with waves that fade out about a cutoff of 510 eV and end at 561, the one k-point (¼, ¼, ¼) and 0.01 eV of Gaussian smearing. A learned potential proposed each route, and r²SCAN and HSE06 each relaxed its ends and its elastic band, unless a member's note says otherwise. The other hybrids are single points on HSE06's path, and the other functionals on r²SCAN's. Each member has its own lowest route, so the partner atoms can differ, as well as what the series changes. A route has a start and an end. Each is this route's own local minimum, with the reactants or the products side by side, and their lowest form can lie well under it. Against 10 measured activation energies of H₂'s reaction with dangling bonds and of the H's loss, with zero-point terms, HSE06 was 0.35 eV off on average (16% of their size). That missed our marks, but beat predicting no change between like cases. The others' mean misses were: HISS 0.36 eV (17%), r²SCAN 0.39 eV (18%). At the Si and Ge of a channel, its barriers counted from H₂ in the gas were on average 0.33 eV too low (21%), and its energies to free an H atom 0.48 eV too high (18%). Some of the measured barriers count from H₂ dissolved in the oxide, which could move that first error by 0.1 eV (6%) either way. Those are all in Si, SiGe, SiC or SiO₂, and no other material's, passivant's or step's energy was checked. On Al₂O₃ on GaN(0001): The disorder of so small a cell leaves a built-in field of about 0.9 V/nm in the film, in HSE06, which shifts its levels with depth. The Al₂O₃ has partly ordered, following the crystal, with its O in five planes, so it is no true glass, though its band edges are taken as the glass's."}, {"for": ["25%: a vacancy of O, with Al₀.₂₅Ga₀.₇₅N"], "about": "Plane-wave PAW DFT, with waves that fade out about a cutoff of 510 eV and end at 561, the one k-point (¼, ¼, ¼) and 0.01 eV of Gaussian smearing. A learned potential proposed each route, and r²SCAN and HSE06 each relaxed its ends and its elastic band, unless a member's note says otherwise. The other hybrids are single points on HSE06's path, and the other functionals on r²SCAN's. Each member has its own lowest route, so the partner atoms can differ, as well as what the series changes. A route has a start and an end. Each is this route's own local minimum, with the reactants or the products side by side, and their lowest form can lie well under it. Against 10 measured activation energies of H₂'s reaction with dangling bonds and of the H's loss, with zero-point terms, HSE06 was 0.35 eV off on average (16% of their size). That missed our marks, but beat predicting no change between like cases. The others' mean misses were: HISS 0.36 eV (17%), r²SCAN 0.39 eV (18%). At the Si and Ge of a channel, its barriers counted from H₂ in the gas were on average 0.33 eV too low (21%), and its energies to free an H atom 0.48 eV too high (18%). Some of the measured barriers count from H₂ dissolved in the oxide, which could move that first error by 0.1 eV (6%) either way. Those are all in Si, SiGe, SiC or SiO₂, and no other material's, passivant's or step's energy was checked. On Al₂O₃ on Al₀.₂₅Ga₀.₇₅N(0001): The disorder of so small a cell leaves a built-in field of about 0.6 V/nm in the film, in HSE06, which shifts its levels with depth. The Al₂O₃ has partly ordered, following the crystal, with its O in five planes, so it is no true glass, though its band edges are taken as the glass's."}], "members": [{"member": "0%: a vacancy of O, with GaN", "HSE06": 0.88, "HISS": 0.89, "r²SCAN": 0.77}, {"member": "25%: a vacancy of O, with Al₀.₂₅Ga₀.₇₅N", "note": "The two paths differ in whether Al231–O284 and Al283–O284 change, so some of the functionals' spread may come from that.", "HSE06": 0.9, "HISS": 0.92, "r²SCAN": 0.79}], "agreement": {"margin": 0.05, "all methods": {"on_each_member's_sign": {"agree": 2, "disagree": 0}, "on_each_pair's_order": {"agree": 0, "disagree": 0, "too_close_to_tell": 1}}, "HISS against HSE06": {"on_each_member's_sign": {"agree": 2, "disagree": 0}, "on_each_pair's_order": {"agree": 0, "disagree": 0, "too_close_to_tell": 1}, "mean_difference": 0.015, "mean_absolute_difference_as_percent_of_the_mean_size": 1.7, "mean_absolute_difference_in_changes_between_members_as_percent_of_their_mean_size": null}, "r²SCAN against HSE06": {"on_each_member's_sign": {"agree": 2, "disagree": 0}, "on_each_pair's_order": {"agree": 0, "disagree": 0, "too_close_to_tell": 1}, "mean_difference": -0.11, "mean_absolute_difference_as_percent_of_the_mean_size": 12.4, "mean_absolute_difference_in_changes_between_members_as_percent_of_their_mean_size": null}}}]}